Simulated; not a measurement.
{"material": "amorphous Zn₆₀Sn₄₀ oxide", "family": "amorphous oxide semiconductors", "design": {"base": "Zn", "second": "Sn", "second_percent": 40, "third": null, "third_percent": 0, "fourth": null, "fourth_percent": 0}, "nominal_atomic_percent": {"O": 58.33, "Sn": 16.67, "Zn": 25.0}, "method": "One cell of this glass, which learned potentials quenched from the melt and DFT then relaxed. One cell's values scatter about the glass's. Springs kept the hot anions from pairing. So fast a quench leaves more disorder than a real glass has, and the composition may really crystallise or unmix. VASP then calculated the cells in r²SCAN+rVV10 at one k-point, without spin. A cell counts as relaxed if no force is over 0.15 eV/Å. A learned potential proposes how the ions follow a strain or a field, and directions in which it slides are pinned. That can leave one cell's modulus a fifth too high. The moduli are Voigt's averages, an upper bound. Neighbours are counted within 1.32 times the cation's usual distance to its three nearest anions, and their means are over the cations. The mean bond length averages each kind of bond's median. The formation energy is from the elements' crystals and molecules, whose runs had their own cutoff and k-meshes, with no correction. The electrons' responses are plain r²SCAN's. ε∞ is from our DFT code, by perturbation theory on a 3×3×3 mesh, with the cells as VASP had relaxed them. The ions' part of κ is VASP's, with Born charges from a finite field at one k-point. The spectrum is VASP's, of independent electrons on a 3×3×3 mesh, with the empty bands raised by HSE06's shift. Tauc's line is fitted where α is 30,000 to 200,000 per cm, and no gap is given where it ends well below the cells' lowest transitions. The index is at 633 nm, from our DFT code's ε∞, with that spectrum's dispersion.", "check_against_measurements": {"summary": "Against measurements on dense films and bulk glasses of oxides and oxynitrides, this method's mean error, and its root-mean-square error in a change, were: density 1% low and 5% (45 cases); Young's modulus 18% low and 21% (29 cases); index 1% high and 3% (34 cases); dielectric constant κ 3% low and 37% (76 cases); Tauc gap 13% low and 23% (31 cases, and 1 with no value). Over amorphous materials of all sorts, they were 1% high and 2% for 50 bond lengths, and 1% high and 13% for 53 coordination numbers. No formation energy or thermal conductivity was compared. Those cases had ε∞ from VASP's finite field at one k-point, so the index and κ with our DFT code's ε∞ haven't been compared with measurements.", "properties": {"density": {"bar": "met", "least_change_taken_as_resolved": "12%"}, "Young's modulus": {"bar": "missed, with an error in a change of 21% (23% among films), against a bar of 11% and 64% for predicting no change", "least_change_taken_as_resolved": "26%"}, "refractive index": {"bar": "missed, with an error in a change of 4.1% among films, against a bar of 3.5% and 19% for predicting no change", "least_change_taken_as_resolved": "7%"}, "dielectric constant κ": {"bar": "missed, with an error in a change of 37% (45% among films), against a bar of 15% and 90% for predicting no change", "least_change_taken_as_resolved": "57%"}, "mean bond length": {"bar": "missed, with an error in a change of 2.7% among films, against a bar of 2% and 22% for predicting no change", "least_change_taken_as_resolved": "4%"}, "mean coordination number": {"bar": "missed, with an error in a change of 13% (15% among films), against a bar of 10% and 69% for predicting no change", "least_change_taken_as_resolved": "17%"}}}, "atoms_in_the_cell": {"O": 60, "Sn": 17, "Zn": 26}, "density_g_per_cm3": 6.204, "youngs_modulus_gpa": 112.282, "mean_coordination": 4.884, "mean_bond_length_angstrom": 2.029, "formation_energy_ev_per_atom": -1.656, "static_dielectric_constant": 17.705, "refractive_index": 2.156, "bulk_modulus_gpa": 106.763, "shear_modulus_gpa": 42.379, "electronic_dielectric_constant": 4.364, "hse06_gap_between_levels_at_gamma_ev": 2.184, "failures": [], "structure_from_the_learned_potential": {"cubic_cell_side_angstrom": 10.801, "positions_angstrom": {"O": [[2.955, 10.572, 10.233], [3.113, 2.567, 6.224], [5.523, 9.97, 9.484], [0.147, 10.743, 10.232], [4.211, 8.812, 2.381], [0.35, 5.285, 8.846], [7.291, 4.19, 8.577], [3.413, 8.14, 4.954], [7.164, 8.748, 7.228], [9.127, 4.362, 0.166], [0.575, 7.609, 10.349], [0.51, 2.345, 0.722], [1.81, 2.747, 9.157], [6.232, 8.223, 0.484], [8.074, 0.607, 8.045], [5.038, 3.741, 3.643], [9.304, 6.381, 6.987], [1.106, 9.771, 5.022], [2.846, 5.377, 4.368], [5.012, 0.253, 1.26], [8.535, 7.009, 9.54], [9.864, 2.635, 8.609], [9.284, 1.437, 2.508], [6.017, 6.663, 9.249], [3.584, 3.1, 1.18], [7.607, 1.76, 10.747], [7.22, 9.625, 2.817], [1.41, 2.545, 3.504], [0.247, 1.499, 6.224], [8.273, 6.626, 1.628], [3.502, 5.053, 7.077], [6.351, 4.433, 0.649], [3.742, 0.626, 3.828], [5.307, 0.804, 6.977], [5.355, 6.463, 3.857], [9.981, 9.004, 7.631], [8.795, 9.932, 5.314], [7.863, 1.435, 5.295], [8.565, 4.007, 5.673], [4.046, 8.259, 7.524], [3.253, 5.367, 9.693], [5.716, 6.272, 6.575], [1.2, 10.383, 2.312], [8.058, 6.6, 4.763], [6.254, 1.408, 3.219], [10.507, 7.5, 4.756], [3.238, 7.985, 10.32], [4.648, 2.08, 9.233], [1.376, 7.309, 7.455], [9.74, 9.239, 2.136], [5.9, 3.663, 6.087], [2.629, 10.655, 7.153], [8.336, 9.515, 10.345], [0.48, 4.426, 6.003], [0.941, 4.949, 0.767], [3.658, 6.016, 1.574], [5.822, 9.766, 5.117], [10.438, 4.762, 3.267], [7.754, 4.023, 3.009], [1.611, 7.412, 2.351]], "Sn": [[5.373, 10.294, 3.204], [4.618, 5.05, 5.254], [4.446, 9.317, 0.38], [7.468, 5.378, 10.163], [6.949, 8.501, 9.283], [10.402, 7.158, 8.604], [9.848, 5.499, 5.019], [0.476, 8.754, 3.294], [2.172, 6.459, 0.287], [8.045, 8.603, 1.336], [2.31, 8.766, 6.478], [4.295, 6.442, 8.305], [8.799, 8.072, 5.999], [6.888, 2.942, 4.43], [3.447, 7.075, 3.246], [0.044, 3.655, 9.99], [7.061, 10.781, 6.462]], "Zn": [[10.272, 2.865, 3.131], [1.722, 1.218, 10.439], [4.081, 0.09, 8.52], [5.329, 8.054, 5.852], [7.968, 2.388, 8.973], [10.446, 10.555, 6.229], [1.6, 5.268, 7.352], [1.782, 0.662, 3.739], [4.875, 4.582, 1.794], [1.791, 3.457, 1.814], [3.82, 0.79, 5.724], [5.876, 1.133, 10.499], [8.305, 0.254, 3.622], [9.437, 10.596, 9.104], [1.967, 3.652, 4.971], [7.354, 5.103, 6.876], [4.435, 2.038, 2.551], [9.906, 5.529, 1.587], [7.136, 5.97, 3.122], [3.549, 3.446, 10.01], [1.694, 1.85, 7.415], [10.424, 0.377, 1.316], [4.833, 2.726, 7.426], [1.458, 9.308, 10.268], [9.835, 2.911, 6.683], [7.797, 3.005, 1.333]]}}, "structure_relaxed_by_dft": {"cubic_cell_side_angstrom": 10.778, "positions_angstrom": {"O": [[2.949, 10.534, 10.217], [3.117, 2.59, 6.218], [5.521, 9.956, 9.459], [0.152, 10.727, 10.2], [4.188, 8.786, 2.366], [0.338, 5.265, 8.823], [7.254, 4.187, 8.573], [3.403, 8.129, 4.941], [7.155, 8.732, 7.209], [9.102, 4.341, 0.161], [0.571, 7.591, 10.331], [0.5, 2.333, 0.734], [1.806, 2.731, 9.145], [6.211, 8.204, 0.481], [8.031, 0.611, 8.033], [5.026, 3.737, 3.646], [9.273, 6.36, 6.971], [1.105, 9.761, 5.007], [2.843, 5.375, 4.369], [5.005, 0.252, 1.256], [8.519, 6.991, 9.505], [9.838, 2.611, 8.585], [9.239, 1.442, 2.49], [6.001, 6.648, 9.237], [3.557, 3.081, 1.181], [7.634, 1.715, 10.72], [7.193, 9.594, 2.809], [1.393, 2.536, 3.505], [0.245, 1.493, 6.192], [8.235, 6.593, 1.576], [3.509, 5.063, 7.075], [6.33, 4.38, 0.642], [3.72, 0.614, 3.818], [5.297, 0.816, 6.944], [5.349, 6.456, 3.849], [9.966, 8.98, 7.606], [8.776, 9.915, 5.303], [7.862, 1.439, 5.291], [8.544, 4.01, 5.65], [4.037, 8.273, 7.509], [3.227, 5.342, 9.674], [5.711, 6.275, 6.569], [1.199, 10.362, 2.291], [8.053, 6.609, 4.721], [6.24, 1.404, 3.221], [10.505, 7.486, 4.75], [3.259, 7.936, 10.256], [4.655, 2.066, 9.224], [1.381, 7.289, 7.445], [9.71, 9.215, 2.137], [5.9, 3.663, 6.084], [2.615, 10.651, 7.141], [8.328, 9.492, 10.326], [0.476, 4.414, 5.995], [0.933, 4.934, 0.762], [3.652, 5.994, 1.57], [5.817, 9.74, 5.098], [10.431, 4.763, 3.257], [7.75, 4.01, 2.998], [1.609, 7.391, 2.333]], "Sn": [[5.349, 10.267, 3.194], [4.618, 5.049, 5.261], [4.432, 9.294, 0.369], [7.448, 5.373, 10.167], [6.944, 8.484, 9.254], [10.382, 7.137, 8.582], [9.836, 5.493, 5.008], [0.481, 8.737, 3.278], [2.163, 6.445, 0.293], [8.021, 8.581, 1.33], [2.299, 8.759, 6.464], [4.26, 6.466, 8.32], [8.781, 8.057, 5.979], [6.883, 2.94, 4.427], [3.443, 7.055, 3.241], [0.039, 3.635, 9.969], [7.044, 10.758, 6.436]], "Zn": [[10.241, 2.859, 3.132], [1.733, 1.212, 10.444], [4.078, 0.09, 8.486], [5.326, 8.038, 5.829], [7.927, 2.392, 8.94], [10.428, 10.525, 6.263], [1.61, 5.227, 7.348], [1.754, 0.653, 3.756], [4.863, 4.558, 1.793], [1.778, 3.463, 1.829], [3.811, 0.824, 5.702], [5.892, 1.107, 10.472], [8.286, 0.246, 3.61], [9.4, 10.638, 9.111], [1.965, 3.651, 4.956], [7.35, 5.114, 6.883], [4.423, 2.029, 2.541], [9.887, 5.512, 1.578], [7.121, 5.948, 3.103], [3.548, 3.429, 9.992], [1.686, 1.853, 7.395], [10.396, 0.386, 1.304], [4.852, 2.74, 7.432], [1.447, 9.285, 10.228], [9.806, 2.899, 6.658], [7.791, 2.961, 1.338]]}}, "run_times": ["r²SCAN response to a field in our DFT code, 4 runs (101 to 103 atoms): 27 to 33 s each on one H100."]}